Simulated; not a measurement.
{"formula": "Be", "space_group": "P6_3/mmc", "property": "the elastic constants, and the bulk, shear and Young's moduli", "method": {"name": "small strains, starting from the crystal as relaxed in revPBE", "program": "our DFT code", "run_in": "revPBE", "as_run": ["Our DFT code strained the relaxed crystal, in revPBE."], "in_general": "The cell is strained slightly along each independent direction, its atoms are relaxed, and the elastic constants are read from the stresses, in the ground state's own method and magnetic order. The moduli are Hill's means for a dense polycrystal at 0 K. They say how a perfect crystal gives at first, and nothing of when it yields or breaks. Our DFT code, VASP or ABINIT gives the forces and stresses, and our own scripts fit the constants to them. Outside our DFT code they also relax the atoms, and they correct VASP's stress for its cutoff."}, "notes": ["Our DFT code strained the relaxed crystal, in revPBE."], "values": {"bulk_modulus_in_GPa": 119, "shear_modulus_in_GPa": 153, "Young's_modulus_in_GPa": 322}, "structure": {"cell": {"a": 2.279, "c": 3.593}, "sites": [["Be", "2c", "1/3", "2/3", 0.25]], "relaxed_in": "revPBE", "starting_structure": "a measured one from the Crystallography Open Database"}, "notes_on_the_results": {"notes": ["Elastic constants in GPa (atoms relaxed under strains of about 2%, x along a and y in the plane of a and b): C₁₁ = 305, C₁₂ = 27.0, C₁₃ = 10.8, C₃₃ = 367, C₄₄ = 160.", "A polycrystal, by Hill's mean: bulk modulus 119 GPa, shear modulus 153 GPa, Young's modulus 322 GPa, Poisson's ratio 0.05."]}, "run_times": {"this_calculation": ["Our DFT code, revPBE relaxation in a fixed cell for the elastic constants, 2 runs (2 atoms, 29,808 k-points, 1 step): 6 s each on 4 vCPUs (Intel Xeon).", "Our DFT code, revPBE relaxation in a fixed cell for the elastic constants, 2 runs (2 atoms, 29,808 k-points, 3 steps): 9 s each on 16 vCPUs (AMD EPYC).", "Together these used 5.6 vCPU-minutes."]}}